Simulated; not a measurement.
{"series": "Core levels of the products of the adsorption of CCTBA on metals with adsorbed O", "what_changes": "the metal, with its usual cover of O", "about": "These values are gathered from the members' own records, and the series may have further members that aren't given here. A pair of members is compared in the methods that have both. The methods disagree on it if two put it in opposite orders, each by more than any stated margin, and it's otherwise too close to tell if one is within that margin. Signs are counted likewise. A percentage is null where the mean size is within the margin. Agreement between methods doesn't show that they're right.", "quantities": [{"quantity": "Co 2p3/2 binding energy from the Fermi level, in eV", "methods_and_checks": ["Plane-wave PAW DFT in VASP 6.6.1, as the difference of total energies with and without a core hole, corrected on a surface for the hole's periodic images. Each functional takes the same structure, which r²SCAN+rVV10 in our DFT code relaxed, mostly from a learned potential's proposal. Each element's binding energies are tied to one measured line, so the functionals' agreement on their size shows little, and it's their changes between members that test them. The runs have a frozen core, and on our test molecules r²SCAN's 2p shifts of Al, Si, P and S were on average 6 to 7% larger than all-electron PySCF's, by up to 0.6 eV, and some metals' were off by as large a share or more. A small shift whose initial- and final-state parts nearly cancel can be off by a larger one. A member with unlike atoms of an element gives the sort that its note names. Unless the quantity names an element, that atom can be of another element from one member to the next, as the one that binds comes first. Outside metals each face has its own zero, its vacuum level, so a change of binding energy between faces includes that of their potentials, and spectra wouldn't show it as it stands. Members can differ in their site and coverage, and their own records have the known errors."], "members": [{"member": "Mo(110), with half a layer of O in threefold hollows (2×1)", "note": "2p3/2 of Co in C12H10Co2O6, bonded to 4 C and Co, and to 2 Mo of the surface; its sort is unchecked against measurements", "r²SCAN": 779.87, "RPBE": 779.84, "PBEsol": 779.83}, {"member": "Ru(0001), with a quarter layer of O in hcp hollows (2×2)", "note": "2p3/2 of Co in C12H9Co2O6, bonded to 5 C, and to 2 Ru of the surface; its sort is unchecked against measurements", "r²SCAN": 779.29, "RPBE": 779.34, "PBEsol": 779.34}, {"member": "Ir(111), with a quarter layer of O in fcc hollows (2×2)", "note": "2p3/2 of Co in C10H10Co2O4, bonded to 3 C and Co, and to 4 Ir of the surface; its sort is unchecked against measurements", "r²SCAN": 778.91, "RPBE": 778.93, "PBEsol": 778.93}], "agreement": {"margin": 0.1, "all methods": {"on_each_member's_sign": {"agree": 3, "disagree": 0}, "on_each_pair's_order": {"agree": 3, "disagree": 0}}, "RPBE against r²SCAN": {"on_each_member's_sign": {"agree": 3, "disagree": 0}, "on_each_pair's_order": {"agree": 3, "disagree": 0}, "mean_difference": 0.0133, "mean_absolute_difference_as_percent_of_the_mean_size": 0.0, "mean_absolute_difference_in_changes_between_members_as_percent_of_their_mean_size": 8.3}, "PBEsol against r²SCAN": {"on_each_member's_sign": {"agree": 3, "disagree": 0}, "on_each_pair's_order": {"agree": 3, "disagree": 0}, "mean_difference": 0.01, "mean_absolute_difference_as_percent_of_the_mean_size": 0.0, "mean_absolute_difference_in_changes_between_members_as_percent_of_their_mean_size": 9.4}}}, {"quantity": "shift from free CCTBA's Co bonded to 5 C and Co, in eV", "methods_and_checks": ["Plane-wave PAW DFT in VASP 6.6.1, as the difference of total energies with and without a core hole, corrected on a surface for the hole's periodic images. Each functional takes the same structure, which r²SCAN+rVV10 in our DFT code relaxed, mostly from a learned potential's proposal. Each element's binding energies are tied to one measured line, so the functionals' agreement on their size shows little, and it's their changes between members that test them. The runs have a frozen core, and on our test molecules r²SCAN's 2p shifts of Al, Si, P and S were on average 6 to 7% larger than all-electron PySCF's, by up to 0.6 eV, and some metals' were off by as large a share or more. A small shift whose initial- and final-state parts nearly cancel can be off by a larger one. A member with unlike atoms of an element gives the sort that its note names. Unless the quantity names an element, that atom can be of another element from one member to the next, as the one that binds comes first. Outside metals each face has its own zero, its vacuum level, so a change of binding energy between faces includes that of their potentials, and spectra wouldn't show it as it stands. Members can differ in their site and coverage, and their own records have the known errors."], "members": [{"member": "Mo(110), with half a layer of O in threefold hollows (2×1)", "note": "2p3/2 of Co in C12H10Co2O6, bonded to 4 C and Co, and to 2 Mo of the surface; counted from free CCTBA's Co bonded to 5 C and Co; its sort is unchecked against measurements", "r²SCAN": -1.91, "RPBE": -1.99, "PBEsol": -1.87}, {"member": "Ru(0001), with a quarter layer of O in hcp hollows (2×2)", "note": "2p3/2 of Co in C12H9Co2O6, bonded to 5 C, and to 2 Ru of the surface; counted from free CCTBA's Co bonded to 5 C and Co; its sort is unchecked against measurements", "r²SCAN": -2.37, "RPBE": -2.38, "PBEsol": -2.21}, {"member": "Ir(111), with a quarter layer of O in fcc hollows (2×2)", "note": "2p3/2 of Co in C10H10Co2O4, bonded to 3 C and Co, and to 4 Ir of the surface; counted from free CCTBA's Co bonded to 5 C and Co; its sort is unchecked against measurements", "r²SCAN": -2.25, "RPBE": -2.34, "PBEsol": -2.2}], "agreement": {"margin": 0.1, "all methods": {"on_each_member's_sign": {"agree": 3, "disagree": 0}, "on_each_pair's_order": {"agree": 2, "disagree": 0, "too_close_to_tell": 1}}, "RPBE against r²SCAN": {"on_each_member's_sign": {"agree": 3, "disagree": 0}, "on_each_pair's_order": {"agree": 2, "disagree": 0, "too_close_to_tell": 1}, "mean_difference": -0.06, "mean_absolute_difference_as_percent_of_the_mean_size": 2.8, "mean_absolute_difference_in_changes_between_members_as_percent_of_their_mean_size": 17.4}, "PBEsol against r²SCAN": {"on_each_member's_sign": {"agree": 3, "disagree": 0}, "on_each_pair's_order": {"agree": 2, "disagree": 0, "too_close_to_tell": 1}, "mean_difference": 0.0833, "mean_absolute_difference_as_percent_of_the_mean_size": 3.8, "mean_absolute_difference_in_changes_between_members_as_percent_of_their_mean_size": 26.1}}}, {"quantity": "O 1s binding energy from the Fermi level, in eV", "methods_and_checks": ["Plane-wave PAW DFT in VASP 6.6.1, as the difference of total energies with and without a core hole, corrected on a surface for the hole's periodic images. Each functional takes the same structure, which r²SCAN+rVV10 in our DFT code relaxed, mostly from a learned potential's proposal. Each element's binding energies are tied to one measured line, so the functionals' agreement on their size shows little, and it's their changes between members that test them. The runs have a frozen core, and on our test molecules r²SCAN's 2p shifts of Al, Si, P and S were on average 6 to 7% larger than all-electron PySCF's, by up to 0.6 eV, and some metals' were off by as large a share or more. A small shift whose initial- and final-state parts nearly cancel can be off by a larger one. A member with unlike atoms of an element gives the sort that its note names. Unless the quantity names an element, that atom can be of another element from one member to the next, as the one that binds comes first. Outside metals each face has its own zero, its vacuum level, so a change of binding energy between faces includes that of their potentials, and spectra wouldn't show it as it stands. Members can differ in their site and coverage, and their own records have the known errors."], "members": [{"member": "Mo(110), with half a layer of O in threefold hollows (2×1)", "note": "1s of O in C12H10Co2O6, bonded to C, and to 2 Mo of the surface; its sort is unchecked against measurements", "r²SCAN": 531.51, "RPBE": 531.53, "PBEsol": 531.73}, {"member": "Ru(0001), with a quarter layer of O in hcp hollows (2×2)", "note": "1s of O in C12H9Co2O6, bonded to C, and to Ru of the surface; the mean of 1 at 530.52 and 2 at 530.86 in r²SCAN; its sort is unchecked against measurements", "r²SCAN": 530.75, "RPBE": 530.77, "PBEsol": 530.92}, {"member": "Ir(111), with a quarter layer of O in fcc hollows (2×2)", "note": "1s of O in C10H10Co2O4, bonded to C; the mean of 2 at 530.49 and 2 at 531.95 in r²SCAN; its sort is unchecked against measurements", "r²SCAN": 531.22, "RPBE": 531.18, "PBEsol": 531.28}], "agreement": {"margin": 0.1, "all methods": {"on_each_member's_sign": {"agree": 3, "disagree": 0}, "on_each_pair's_order": {"agree": 3, "disagree": 0}}, "RPBE against r²SCAN": {"on_each_member's_sign": {"agree": 3, "disagree": 0}, "on_each_pair's_order": {"agree": 3, "disagree": 0}, "mean_difference": 0.0, "mean_absolute_difference_as_percent_of_the_mean_size": 0.0, "mean_absolute_difference_in_changes_between_members_as_percent_of_their_mean_size": 7.9}, "PBEsol against r²SCAN": {"on_each_member's_sign": {"agree": 3, "disagree": 0}, "on_each_pair's_order": {"agree": 3, "disagree": 0}, "mean_difference": 0.15, "mean_absolute_difference_as_percent_of_the_mean_size": 0.0, "mean_absolute_difference_in_changes_between_members_as_percent_of_their_mean_size": 21.1}}}, {"quantity": "shift from free CCTBA's O bonded to C, in eV", "methods_and_checks": ["Plane-wave PAW DFT in VASP 6.6.1, as the difference of total energies with and without a core hole, corrected on a surface for the hole's periodic images. Each functional takes the same structure, which r²SCAN+rVV10 in our DFT code relaxed, mostly from a learned potential's proposal. Each element's binding energies are tied to one measured line, so the functionals' agreement on their size shows little, and it's their changes between members that test them. The runs have a frozen core, and on our test molecules r²SCAN's 2p shifts of Al, Si, P and S were on average 6 to 7% larger than all-electron PySCF's, by up to 0.6 eV, and some metals' were off by as large a share or more. A small shift whose initial- and final-state parts nearly cancel can be off by a larger one. A member with unlike atoms of an element gives the sort that its note names. Unless the quantity names an element, that atom can be of another element from one member to the next, as the one that binds comes first. Outside metals each face has its own zero, its vacuum level, so a change of binding energy between faces includes that of their potentials, and spectra wouldn't show it as it stands. Members can differ in their site and coverage, and their own records have the known errors."], "members": [{"member": "Mo(110), with half a layer of O in threefold hollows (2×1)", "note": "1s of O in C12H10Co2O6, bonded to C, and to 2 Mo of the surface; counted from free CCTBA's O bonded to C; its sort is unchecked against measurements", "r²SCAN": -2.91, "RPBE": -2.88, "PBEsol": -2.66}, {"member": "Ru(0001), with a quarter layer of O in hcp hollows (2×2)", "note": "1s of O in C12H9Co2O6, bonded to C, and to Ru of the surface; the mean of 1 at -3.78 and 2 at -3.45 in r²SCAN; counted from free CCTBA's O bonded to C; its sort is unchecked against measurements", "r²SCAN": -3.56, "RPBE": -3.52, "PBEsol": -3.32}, {"member": "Ir(111), with a quarter layer of O in fcc hollows (2×2)", "note": "1s of O in C10H10Co2O4, bonded to C; the mean of 2 at -3.32 and 2 at -1.86 in r²SCAN; counted from free CCTBA's O bonded to C; its sort is unchecked against measurements", "r²SCAN": -2.59, "RPBE": -2.67, "PBEsol": -2.53}], "agreement": {"margin": 0.1, "all methods": {"on_each_member's_sign": {"agree": 3, "disagree": 0}, "on_each_pair's_order": {"agree": 3, "disagree": 0}}, "RPBE against r²SCAN": {"on_each_member's_sign": {"agree": 3, "disagree": 0}, "on_each_pair's_order": {"agree": 3, "disagree": 0}, "mean_difference": -0.00333, "mean_absolute_difference_as_percent_of_the_mean_size": 1.7, "mean_absolute_difference_in_changes_between_members_as_percent_of_their_mean_size": 12.4}, "PBEsol against r²SCAN": {"on_each_member's_sign": {"agree": 3, "disagree": 0}, "on_each_pair's_order": {"agree": 3, "disagree": 0}, "mean_difference": 0.183, "mean_absolute_difference_as_percent_of_the_mean_size": 6.1, "mean_absolute_difference_in_changes_between_members_as_percent_of_their_mean_size": 19.6}}}, {"quantity": "C 1s binding energy from the Fermi level, in eV", "methods_and_checks": ["Plane-wave PAW DFT in VASP 6.6.1, as the difference of total energies with and without a core hole, corrected on a surface for the hole's periodic images. Each functional takes the same structure, which r²SCAN+rVV10 in our DFT code relaxed, mostly from a learned potential's proposal. Each element's binding energies are tied to one measured line, so the functionals' agreement on their size shows little, and it's their changes between members that test them. The runs have a frozen core, and on our test molecules r²SCAN's 2p shifts of Al, Si, P and S were on average 6 to 7% larger than all-electron PySCF's, by up to 0.6 eV, and some metals' were off by as large a share or more. A small shift whose initial- and final-state parts nearly cancel can be off by a larger one. A member with unlike atoms of an element gives the sort that its note names. Unless the quantity names an element, that atom can be of another element from one member to the next, as the one that binds comes first. Outside metals each face has its own zero, its vacuum level, so a change of binding energy between faces includes that of their potentials, and spectra wouldn't show it as it stands. Members can differ in their site and coverage, and their own records have the known errors."], "members": [{"member": "Mo(110), with half a layer of O in threefold hollows (2×1)", "note": "1s of C in C12H10Co2O6, bonded to O, C and 2 Co; its sort is unchecked against measurements", "r²SCAN": 285.3, "RPBE": 285.29, "PBEsol": 285.48}, {"member": "Ru(0001), with a quarter layer of O in hcp hollows (2×2)", "note": "1s of C in C12H9Co2O6, bonded to O and Co, and to 3 Ru of the surface; its sort is unchecked against measurements", "r²SCAN": 285.31, "RPBE": 285.31, "PBEsol": 285.52}, {"member": "Ir(111), with a quarter layer of O in fcc hollows (2×2)", "note": "1s of C in C10H10Co2O4, bonded to O and Co, and to Ir of the surface; its sort is unchecked against measurements", "r²SCAN": 285.6, "RPBE": 285.53, "PBEsol": 285.74}], "agreement": {"margin": 0.1, "all methods": {"on_each_member's_sign": {"agree": 3, "disagree": 0}, "on_each_pair's_order": {"agree": 2, "disagree": 0, "too_close_to_tell": 1}}, "RPBE against r²SCAN": {"on_each_member's_sign": {"agree": 3, "disagree": 0}, "on_each_pair's_order": {"agree": 2, "disagree": 0, "too_close_to_tell": 1}, "mean_difference": -0.0267, "mean_absolute_difference_as_percent_of_the_mean_size": 0.0, "mean_absolute_difference_in_changes_between_members_as_percent_of_their_mean_size": 23.3}, "PBEsol against r²SCAN": {"on_each_member's_sign": {"agree": 3, "disagree": 0}, "on_each_pair's_order": {"agree": 2, "disagree": 0, "too_close_to_tell": 1}, "mean_difference": 0.177, "mean_absolute_difference_as_percent_of_the_mean_size": 0.1, "mean_absolute_difference_in_changes_between_members_as_percent_of_their_mean_size": 23.3}}}, {"quantity": "shift from free CCTBA's C bonded to O and Co, in eV", "methods_and_checks": ["Plane-wave PAW DFT in VASP 6.6.1, as the difference of total energies with and without a core hole, corrected on a surface for the hole's periodic images. Each functional takes the same structure, which r²SCAN+rVV10 in our DFT code relaxed, mostly from a learned potential's proposal. Each element's binding energies are tied to one measured line, so the functionals' agreement on their size shows little, and it's their changes between members that test them. The runs have a frozen core, and on our test molecules r²SCAN's 2p shifts of Al, Si, P and S were on average 6 to 7% larger than all-electron PySCF's, by up to 0.6 eV, and some metals' were off by as large a share or more. A small shift whose initial- and final-state parts nearly cancel can be off by a larger one. A member with unlike atoms of an element gives the sort that its note names. Unless the quantity names an element, that atom can be of another element from one member to the next, as the one that binds comes first. Outside metals each face has its own zero, its vacuum level, so a change of binding energy between faces includes that of their potentials, and spectra wouldn't show it as it stands. Members can differ in their site and coverage, and their own records have the known errors."], "members": [{"member": "Mo(110), with half a layer of O in threefold hollows (2×1)", "note": "1s of C in C12H10Co2O6, bonded to O, C and 2 Co; counted from free CCTBA's C bonded to O and Co (the mean of 6 such atoms, at 293.23 eV in r²SCAN, which lie from 293.15 to 293.38); its sort is unchecked against measurements", "r²SCAN": -2.84, "RPBE": -2.71, "PBEsol": -2.61}, {"member": "Ru(0001), with a quarter layer of O in hcp hollows (2×2)", "note": "1s of C in C12H9Co2O6, bonded to O and Co, and to 3 Ru of the surface; counted from free CCTBA's C bonded to O and Co (the mean of 6 such atoms, at 293.23 eV in r²SCAN, which lie from 293.15 to 293.38); its sort is unchecked against measurements", "r²SCAN": -2.71, "RPBE": -2.56, "PBEsol": -2.42}, {"member": "Ir(111), with a quarter layer of O in fcc hollows (2×2)", "note": "1s of C in C10H10Co2O4, bonded to O and Co, and to Ir of the surface; counted from free CCTBA's C bonded to O and Co (the mean of 6 such atoms, at 293.23 eV in r²SCAN, which lie from 293.15 to 293.38); its sort is unchecked against measurements", "r²SCAN": -1.92, "RPBE": -1.89, "PBEsol": -1.77}], "agreement": {"margin": 0.1, "all methods": {"on_each_member's_sign": {"agree": 3, "disagree": 0}, "on_each_pair's_order": {"agree": 3, "disagree": 0}}, "RPBE against r²SCAN": {"on_each_member's_sign": {"agree": 3, "disagree": 0}, "on_each_pair's_order": {"agree": 3, "disagree": 0}, "mean_difference": 0.103, "mean_absolute_difference_as_percent_of_the_mean_size": 4.1, "mean_absolute_difference_in_changes_between_members_as_percent_of_their_mean_size": 13.0}, "PBEsol against r²SCAN": {"on_each_member's_sign": {"agree": 3, "disagree": 0}, "on_each_pair's_order": {"agree": 3, "disagree": 0}, "mean_difference": 0.223, "mean_absolute_difference_as_percent_of_the_mean_size": 9.0, "mean_absolute_difference_in_changes_between_members_as_percent_of_their_mean_size": 15.2}}}, {"quantity": "shift from free CCTBA's C bonded to H, C and 2 Co, in eV", "methods_and_checks": ["Plane-wave PAW DFT in VASP 6.6.1, as the difference of total energies with and without a core hole, corrected on a surface for the hole's periodic images. Each functional takes the same structure, which r²SCAN+rVV10 in our DFT code relaxed, mostly from a learned potential's proposal. Each element's binding energies are tied to one measured line, so the functionals' agreement on their size shows little, and it's their changes between members that test them. The runs have a frozen core, and on our test molecules r²SCAN's 2p shifts of Al, Si, P and S were on average 6 to 7% larger than all-electron PySCF's, by up to 0.6 eV, and some metals' were off by as large a share or more. A small shift whose initial- and final-state parts nearly cancel can be off by a larger one. A member with unlike atoms of an element gives the sort that its note names. Unless the quantity names an element, that atom can be of another element from one member to the next, as the one that binds comes first. Outside metals each face has its own zero, its vacuum level, so a change of binding energy between faces includes that of their potentials, and spectra wouldn't show it as it stands. Members can differ in their site and coverage, and their own records have the known errors."], "members": [{"member": "Mo(110), with half a layer of O in threefold hollows (2×1)", "note": "1s of C in C12H10Co2O6, bonded to H, C and 2 Co; counted from free CCTBA's C bonded to H, C and 2 Co; its sort is unchecked against measurements", "r²SCAN": -1.1, "RPBE": -1.1, "PBEsol": -0.98}, {"member": "Ru(0001), with a quarter layer of O in hcp hollows (2×2)", "note": "1s of C in C12H9Co2O6, bonded to C and 2 Co, and to 2 Ru of the surface; counted from free CCTBA's C bonded to H, C and 2 Co; its sort is unchecked against measurements", "r²SCAN": -1.06, "RPBE": -1.08, "PBEsol": -0.88}, {"member": "Ir(111), with a quarter layer of O in fcc hollows (2×2)", "note": "1s of C in C10H10Co2O4, bonded to H, C and Co, and to Ir of the surface; counted from free CCTBA's C bonded to H, C and 2 Co; its sort is unchecked against measurements", "r²SCAN": -1.44, "RPBE": -1.49, "PBEsol": -1.36}], "agreement": {"margin": 0.1, "all methods": {"on_each_member's_sign": {"agree": 3, "disagree": 0}, "on_each_pair's_order": {"agree": 2, "disagree": 0, "too_close_to_tell": 1}}, "RPBE against r²SCAN": {"on_each_member's_sign": {"agree": 3, "disagree": 0}, "on_each_pair's_order": {"agree": 2, "disagree": 0, "too_close_to_tell": 1}, "mean_difference": -0.0233, "mean_absolute_difference_as_percent_of_the_mean_size": 1.9, "mean_absolute_difference_in_changes_between_members_as_percent_of_their_mean_size": 13.2}, "PBEsol against r²SCAN": {"on_each_member's_sign": {"agree": 3, "disagree": 0}, "on_each_pair's_order": {"agree": 2, "disagree": 0, "too_close_to_tell": 1}, "mean_difference": 0.127, "mean_absolute_difference_as_percent_of_the_mean_size": 10.6, "mean_absolute_difference_in_changes_between_members_as_percent_of_their_mean_size": 26.3}}}, {"quantity": "shift from the substrate's own line, of a surface atom that the species has changed, in eV", "methods_and_checks": ["Plane-wave PAW DFT in VASP 6.6.1, as the difference of total energies with and without a core hole, corrected on a surface for the hole's periodic images. Each functional takes the same structure, which r²SCAN+rVV10 in our DFT code relaxed, mostly from a learned potential's proposal. Each element's binding energies are tied to one measured line, so the functionals' agreement on their size shows little, and it's their changes between members that test them. The runs have a frozen core, and on our test molecules r²SCAN's 2p shifts of Al, Si, P and S were on average 6 to 7% larger than all-electron PySCF's, by up to 0.6 eV, and some metals' were off by as large a share or more. A small shift whose initial- and final-state parts nearly cancel can be off by a larger one. A member with unlike atoms of an element gives the sort that its note names. Unless the quantity names an element, that atom can be of another element from one member to the next, as the one that binds comes first. Outside metals each face has its own zero, its vacuum level, so a change of binding energy between faces includes that of their potentials, and spectra wouldn't show it as it stands. Members can differ in their site and coverage, and their own records have the known errors."], "members": [{"member": "Mo(110), with half a layer of O in threefold hollows (2×1)", "note": "3d5/2 of surface Mo bonded to O and 10 Mo, and to O of the species; its sort is unchecked against measurements", "r²SCAN": 0.36, "RPBE": 0.31, "PBEsol": 0.31}, {"member": "Ru(0001), with a quarter layer of O in hcp hollows (2×2)", "note": "3d5/2 of surface Ru bonded to O and 9 Ru, and to 2 C and Co of the species; its sort is unchecked against measurements", "r²SCAN": 0.13, "RPBE": 0.14, "PBEsol": 0.14}, {"member": "Ir(111), with a quarter layer of O in fcc hollows (2×2)", "note": "4f7/2 of surface Ir bonded to 9 Ir, and to C of the species; its sort is unchecked against measurements", "r²SCAN": -0.28, "RPBE": -0.28, "PBEsol": -0.28}], "agreement": {"margin": 0.1, "all methods": {"on_each_member's_sign": {"agree": 3, "disagree": 0}, "on_each_pair's_order": {"agree": 3, "disagree": 0}}, "RPBE against r²SCAN": {"on_each_member's_sign": {"agree": 3, "disagree": 0}, "on_each_pair's_order": {"agree": 3, "disagree": 0}, "mean_difference": -0.0133, "mean_absolute_difference_as_percent_of_the_mean_size": 7.8, "mean_absolute_difference_in_changes_between_members_as_percent_of_their_mean_size": 9.4}, "PBEsol against r²SCAN": {"on_each_member's_sign": {"agree": 3, "disagree": 0}, "on_each_pair's_order": {"agree": 3, "disagree": 0}, "mean_difference": -0.0133, "mean_absolute_difference_as_percent_of_the_mean_size": 7.8, "mean_absolute_difference_in_changes_between_members_as_percent_of_their_mean_size": 9.4}}}]}